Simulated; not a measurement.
{"formula": "KSr2NbO5", "space_group": "Immm", "property": "electric field gradients and quadrupole couplings", "method": {"name": "r²SCAN", "program": "dft", "known_error": "In our tests on 74 crystals, 83 quadrupole couplings of various elements lay typically 10% from the measured ones, and within 25% four times in five, though small ones can be far off."}, "notes": ["The gradients are for atoms at rest. Vzz is the tensor's principal value of largest size. A coupling is the size of eQVzz/h, for the isotope's tabulated quadrupole moment Q (Stone, IAEA, INDC(NDS)-0833, 2021). A site's number counts its element's sites in the structure's order.", "The remaining notes are on the crystal's structure and ground state.", "In a wide-gap oxide of Ti, V, Nb, Ta, Mo or W, the gap in r²SCAN is typically 0 to 15% below the measured edge of absorption, by our tests."], "values": {"sites": {"K": {"Vzz_1e21_V_per_m2": 3.14, "asymmetry": 0.03, "isotope": "39K", "quadrupole_coupling_size_MHz": 4.57, "highest_NQR_line_MHz": 2.29}, "Sr": {"Vzz_1e21_V_per_m2": 6.09, "asymmetry": 0.61, "isotope": "87Sr", "quadrupole_coupling_size_MHz": 44.9, "highest_NQR_line_MHz": 7.25}, "Nb": {"Vzz_1e21_V_per_m2": -7.38, "asymmetry": 0.57, "Vzz_axis": "along c", "isotope": "93Nb", "quadrupole_coupling_size_MHz": 57.1, "highest_NQR_line_MHz": 9.26}, "O1": {"Vzz_1e21_V_per_m2": 1.72, "asymmetry": 0.28, "isotope": "17O", "quadrupole_coupling_size_MHz": 1.06, "highest_NQR_line_MHz": 0.314}, "O2": {"Vzz_1e21_V_per_m2": 1.74, "asymmetry": 0.61, "isotope": "17O", "quadrupole_coupling_size_MHz": 1.08, "highest_NQR_line_MHz": 0.304}}}, "structure": {"cell": {"a": 4.005, "b": 6.181, "c": 11.518}, "sites": [["K", "2a", 0, 0, 0], ["Sr", "4j", 0.5, 0, 0.2778], ["Nb", "2c", 0.5, 0.5, 0], ["O", "2d", 0.5, 0, 0.5], ["O", "8l", 0, 0.218, 0.3718]], "relaxed_in": "r²SCAN", "starting_structure": "a calculated one from the Alexandria database"}, "ground_state": {"method": "r²SCAN", "program": "dft", "energy_above_hull_meV_per_atom": 15, "magnetic_order": "none"}, "notes_on_the_results": {"notes": ["By Löwdin's projections, Nb's d orbitals hold 3.09 electrons, and dxy + dx²−y² − (dxz + dyz)/2 − dz² is −0.07, with z along the axis of Vzz. These counts move charge from anions to cations, so they compare only between sites with like neighbours, and to about 0.03 electron. A positive imbalance makes Vzz more positive, but uneven p orbitals, which aren't counted, often outweigh it."]}, "run_times": {"this_property": ["r²SCAN single point with electric field gradients (9 atoms, 300 k-points): 14 s on 4 vCPUs (Intel Xeon).", "r²SCAN single point (9 atoms, 300 k-points): 20 s on 4 vCPUs (Intel Xeon).", "Together these used 2.3 vCPU-minutes."]}}